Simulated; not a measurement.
{"formula": "In5As3S3", "space_group": "Pmm2", "property": "Bader charges", "method": {"name": "r²SCAN+rVV10, with Bader's analysis of the density", "program": "our DFT code", "known_error": "In our tests on over 100 crystals, our DFT code's and VASP's mean charges of an element differed by 0.01 e in the median, and by about 0.3 e at most, in perchlorates, where our DFT code's match a calculation with all the electrons."}, "notes": ["Sites are numbered by element in the order of the structure's list, and are given only where an element's atoms differ by 0.05 e or more.", "A Bader charge is not an oxidation state: in a salt it's usually smaller, and in an alloy it also counts how the atoms share the space.", "Our own script averages the atoms' charges, and gives any maximum of the density on a bond between two like atoms of a non-metal or metalloid to those atoms."], "caution": "The crystal's structure or ground state is in some doubt; see the notes after the results.", "structure": {"cell": {"a": 4.167, "b": 12.451, "c": 5.933}, "sites": [["In", "1a", 0, 0, 0], ["In", "2g", 0, 0.3485, 0.0274], ["In", "2h", 0.5, 0.1768, 0.5052], ["As", "1c", 0.5, 0, 0.2634], ["As", "2g", 0, 0.1779, 0.7669], ["S", "1b", 0, 0.5, 0.7775], ["S", "2h", 0.5, 0.3461, 0.2776]], "relaxed_in": "r²SCAN+rVV10", "starting_structure": "a calculated one, made by putting other elements into a structure from the Materials Project or the Crystallography Open Database and relaxing it with the learned potential PET-OMat"}, "values": {"mean_charges_e": {"In": 1.04, "As": -0.84, "S": -0.89}, "charges_of_unlike_sites_e": {"In1": 0.84, "In2": 1.22, "In3": 0.96}, "mean_basin_volumes_Å3": {"In": 21.6, "As": 32.0, "S": 34.5}}, "ground_state": {"method": "r²SCAN+rVV10", "program": "our DFT code", "energy_above_hull_meV_per_atom": 55, "magnetic_order": "none"}, "notes_on_the_results": {"notes": ["The remaining notes are on the crystal's structure and ground state.", "At its size, the gap in r²SCAN+rVV10 is typically 20 to 40% too narrow, by our tests, and can be under half the real one."]}, "run_times": {"this_property": ["Our DFT code, r²SCAN+rVV10 single point with Bader charges (11 atoms, 150 k-points): 36 s on 4 vCPUs (AMD EPYC)."]}}